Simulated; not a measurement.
{"formula": "Rb3La2PrTe6", "space_group": "C2/m", "property": "band gap", "method": {"name": "HSE06, without phonons or spin–orbit coupling", "program": "our DFT code", "known_error": "In our tests on six semiconductors with 4f electrons in the core, HSE06's gap was narrower than the measured one, mostly an edge of absorption, by 0.35 eV on average and by up to 0.6."}, "notes": ["Spin–orbit coupling, which is left out, may narrow this gap.", "In our tests on 257 tellurides, it took 0.2 eV off the gap in the median, and up to 0.6.", "HSE06's band edges were sought on its k-mesh, at points where the ground state's bands lie at or near their edges, and where its own levels pointed to a narrower gap. So a place that symmetry doesn't fix is usually taken from those bands, and is only rough.", "Real 4f levels can lie within the gap, and absorb light below it.", "The gap with spin–orbit coupling isn't calculated, since our PAW files with 4f electrons in the core are only scalar-relativistic.", "Coordinates of k are in the reciprocal axes of the conventional cell.", "The remaining notes are on the crystal's structure and ground state.", "Pr is calculated as trivalent, with its 4f electrons held in the core, so their moment and levels are left out. Its PAW file is pslibrary's, regenerated with an added f projector that was set by agreement with VASP."], "values": {"band_gap_eV": 2.13, "gap_type": "indirect", "valence_top_at": "Γ", "conduction_bottom_at": "zone-boundary point k = (0, 1, 0)", "least_direct_gap_eV": 2.55, "least_direct_gap_at": "near k = (0.03, 0.89, −0.03)", "band_gap_with_spin_orbit_eV": null}, "structure": {"cell": {"a": 8.119, "b": 14.063, "c": 8.852, "beta": 107.8}, "sites": [["Rb", "2a", 0, 0, 0], ["Rb", "4g", 0, 0.3329, 0], ["La", "4h", 0, 0.1666, 0.5], ["Pr", "2d", 0, 0.5, 0.5], ["Te", "4i", 0.239, 0, 0.7101], ["Te", "8j", 0.2355, 0.3344, 0.7099]], "relaxed_in": "r²SCAN+rVV10", "starting_structure": "a calculated one from the Alexandria database"}, "ground_state": {"method": "r²SCAN+rVV10", "program": "our DFT code", "energy_above_hull_meV_per_atom": 0, "band_gap_eV": 1.81, "magnetic_order_without_4f_moments": "none"}, "run_times": {"this_property": ["Our DFT code, HSE06 single point with band energies (12 atoms, 3×3×3 k-mesh, bands at 8 k-points): 6.7 min on 16 vCPUs (Intel Xeon)."]}}